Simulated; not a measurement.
{"material": "amorphous SiO₂/largely crystalline HfO₂ with an oxide layer of 50% In and 50% Li", "family": "dipole layers between amorphous silica and largely crystalline hafnia", "design": {"dopant": "Li", "codopant": "In", "share": 50}, "added_cations_1e14_per_cm2": {"In": 3.63, "Li": 3.63}, "method": "Learned potentials made this structure. NEP89 quenched the two films, and PET-MAD relaxed them, and then, with every mass set to 25 u, melted the middle of the stack at 5000 K, held it at 3200 K for 4.5 ps, cooled it to 1400 K in 9 ps and then to 100 K, and relaxed it. r²SCAN at 500 eV (PAW, Γ point, dipole correction) then relaxed it for up to 12 steps, towards 0.12 eV/Å. Atoms tagged 0 stayed where the potentials put them, and those tagged 2 moved as one body. The undoped stacks' and crystalline oxides' values were calculated beforehand in the DFT code, with the same PAW files. A threshold shift is the vacuum step of a blank, which is the same stack with a layer of HfO₂, less this stack's.", "check_against_measurements": "This method missed its check: for six elements, differences between mean shifts were 0.32 V off, where 0.25 was allowed and predicting no change gives 0.44. That supports a large change's direction, and not its size. The other quantities are unchecked. No measured shift was compared for In. No measured shift was compared for Li.", "limits": "There is no silicon channel, gate metal or fixed charge, and the layer was put at the interface by hand. The potentials have no explicit long-range electrostatics. PET-MAD's energies favour large dipoles more than r²SCAN's do, so it probably exaggerates differences between layers. The slab's free faces can set its gap. The melt's height is fixed by an assumed volume for each oxide, which the added thickness mostly repeats.", "note": "This is one small glass. Its step scatters from glass to glass by 0.6 to 1.2 V, depending on the layer, so only the mean of many is a prediction. A state's shares are as the DFT code divides it among the atoms, and another division would give other shares.", "zero_of_the_shifts": "The blank only adds HfO₂ to HfO₂, which should shift nothing, yet its vacuum step lies 0.26 ± 0.05 V from that of the stack with no layer, for an unknown cause. So the zero of these shifts is unsure by about that much, and those from the blank were mostly more negative than the measured ones.", "threshold_shift_of_all_cells_V": {"mean": -0.662, "standard_error": 0.074, "cells": 127, "mean_from_the_stack_with_no_layer": -0.394}, "r2SCAN": {"vacuum_step_hafnia_less_silica_eV": -1.043, "slab_gap_eV": 3.678, "highest_filled_state_shares": {"O": 0.93, "Si": 0.01, "Hf": 0.06, "Li": 0.0, "In": 0.0}, "lowest_empty_state_shares": {"O": 0.58, "Si": 0.06, "Hf": 0.04, "Li": 0.06, "In": 0.26}, "threshold_shift_V": -0.565, "largest_force_left_eV_per_angstrom": 0.1, "dopants": {"In": {"effective_coordination_number": 4.28, "oxygen_bond_angstrom": 2.088, "share_of_its_oxygens_on_Si": 0.69, "share_of_its_oxygens_on_Hf": 0.38}, "Li": {"effective_coordination_number": 3.04, "oxygen_bond_angstrom": 1.966, "share_of_its_oxygens_on_Si": 0.75, "share_of_its_oxygens_on_Hf": 0.25}}, "Si_O_Si_bridges": 40, "oxygens_on_one_Si": 16, "O_O_bonds": 0}, "structure_from_the_learned_potentials": {"cell_angstrom": [10.5, 10.5, 28.0], "elements": "O O O Si O Si O Si O O O Si Si O Si O Si O O Si O O O Si Si O O O Si Si O Si O Si O Si O Si O Si O O Si O Si O O O O Si O O O O O O O O O O Si O Si O Si O O O O O Si O Hf Hf O Hf O O O O O O Hf O Hf Hf O Hf O Hf O O O O O Hf Hf Hf O O Hf O Hf O O O O Hf Hf O O O Hf O O O Hf O O Hf O O O Hf O O O O O O Hf O Hf O O O Hf O O Hf O O Hf O O O O Li O O In In In O O In O Li Li Li", "tags": "1110100110100011111010010000001110010101011001001011010100111100100011102221121221221211112211121112121211212121221211222122212121112122121212211111111111111111", "positions_angstrom": [[5.092, 5.439, 9.756], [2.229, 9.561, 9.988], [4.673, 0.434, 9.852], [3.048, 6.274, 8.451], [9.591, 5.274, 11.828], [3.704, 4.766, 5.986], [3.866, 1.414, 7.496], [4.519, 0.782, 11.412], [8.999, 8.504, 12.21], [5.513, 8.206, 5.371], [9.846, 4.299, 15.058], [8.765, 9.824, 6.304], [5.03, 0.634, 8.313], [2.208, 0.648, 5.547], [3.865, 5.471, 10.903], [4.086, 9.922, 12.197], [5.563, 6.903, 9.014], [8.366, 0.416, 11.524], [9.052, 1.905, 9.634], [8.962, 6.721, 6.495], [6.279, 8.134, 12.986], [8.94, 5.704, 7.774], [10.147, 10.12, 5.459], [6.046, 7.075, 11.8], [7.987, 1.631, 8.29], [7.657, 6.452, 5.524], [0.04, 3.918, 8.932], [5.44, 9.821, 7.421], [5.764, 9.775, 5.814], [8.961, 4.293, 8.571], [3.258, 4.256, 11.757], [3.605, 7.901, 15.766], [1.046, 1.316, 9.13], [3.611, 1.467, 5.896], [2.461, 5.691, 5.383], [9.567, 5.898, 15.359], [8.666, 0.412, 7.493], [7.553, 1.582, 12.31], [1.766, 6.825, 7.629], [1.015, 10.166, 9.164], [6.324, 6.992, 7.568], [8.025, 4.579, 9.854], [2.274, 2.975, 12.095], [6.371, 1.542, 8.363], [6.106, 6.777, 5.963], [2.573, 5.799, 9.928], [8.414, 3.063, 7.641], [5.112, 5.533, 5.56], [4.455, 6.611, 11.899], [1.471, 6.856, 6.02], [6.306, 7.64, 10.26], [10.128, 9.685, 9.956], [4.819, 0.511, 5.219], [1.854, 3.027, 13.664], [8.879, 8.308, 6.9], [6.964, 5.734, 12.022], [3.632, 4.993, 7.606], [3.628, 3.132, 5.573], [3.273, 1.765, 11.699], [0.386, 10.295, 12.455], [9.608, 9.842, 11.508], [0.282, 6.95, 14.989], [1.202, 9.896, 5.966], [1.726, 8.403, 5.486], [8.12, 4.7, 11.475], [1.096, 9.805, 7.57], [4.09, 7.516, 8.649], [7.354, 10.024, 5.487], [7.822, 3.178, 12.023], [0.898, 2.91, 11.165], [0.127, 2.467, 9.749], [10.402, 6.494, 5.753], [4.121, 9.258, 22.347], [9.378, 9.253, 22.359], [5.268, 0.505, 22.781], [3.016, 9.181, 18.61], [2.139, 3.939, 19.133], [0.342, 2.253, 20.962], [1.635, 9.459, 17.082], [5.594, 5.757, 20.962], [5.264, 4.008, 22.776], [8.359, 6.475, 14.473], [4.117, 5.754, 22.346], [8.124, 2.253, 20.776], [5.716, 0.505, 17.277], [1.459, 0.505, 21.244], [6.888, 3.942, 19.093], [0.407, 7.766, 17.177], [3.193, 8.619, 14.39], [8.483, 5.799, 18.672], [0.345, 9.255, 20.964], [8.119, 5.757, 20.775], [5.593, 0.392, 15.314], [4.238, 9.024, 16.871], [6.603, 4.049, 15.335], [1.454, 7.504, 21.24], [5.975, 4.016, 17.222], [3.001, 2.128, 18.62], [7.068, 5.878, 17.24], [2.828, 0.51, 22.72], [0.411, 0.522, 17.287], [0.021, 7.499, 22.774], [2.748, 5.728, 18.338], [5.264, 7.505, 22.778], [7.286, 2.103, 17.046], [4.187, 0.336, 18.665], [8.082, 0.505, 22.738], [5.672, 7.392, 17.632], [4.118, 2.254, 22.349], [1.654, 0.551, 19.09], [2.867, 5.752, 20.758], [4.678, 2.482, 17.513], [1.455, 4.003, 21.242], [2.873, 9.266, 20.759], [9.511, 7.628, 18.786], [5.599, 9.258, 20.967], [8.342, 2.348, 18.778], [9.674, 6.067, 16.959], [2.824, 4.006, 22.715], [9.376, 2.251, 22.359], [0.339, 5.752, 20.959], [7.026, 7.516, 19.192], [8.079, 7.506, 22.732], [6.709, 4.006, 21.258], [0.021, 4.002, 22.777], [2.484, 7.111, 16.63], [2.871, 2.253, 20.758], [1.897, 4.686, 16.68], [2.825, 7.507, 22.71], [9.491, 0.672, 18.676], [8.299, 9.302, 18.623], [9.415, 3.966, 18.556], [9.373, 5.751, 22.358], [6.959, 0.525, 19.11], [8.078, 4.004, 22.732], [8.128, 9.263, 20.776], [1.176, 3.322, 15.562], [0.025, 0.502, 22.779], [1.566, 7.448, 18.966], [6.713, 0.506, 21.262], [4.581, 5.349, 17.724], [5.598, 2.255, 20.968], [6.708, 7.506, 21.259], [4.151, 7.521, 18.926], [5.945, 1.283, 12.061], [1.416, 7.173, 11.958], [9.643, 9.349, 16.904], [0.817, 5.678, 10.73], [1.921, 1.931, 16.895], [8.137, 1.354, 13.806], [2.148, 9.057, 11.987], [8.228, 2.795, 15.225], [5.066, 9.509, 13.988], [10.167, 1.754, 15.75], [5.03, 7.088, 15.605], [10.17, 6.965, 12.917], [6.797, 9.175, 17.278], [10.052, 0.827, 13.903], [6.553, 5.898, 14.836], [7.92, 8.201, 13.751]]}, "structure_after_r2SCAN": {"cell_angstrom": [10.5, 10.5, 28.0], "elements": "O O O Si O Si O Si O O O Si Si O Si O Si O O Si O O O Si Si O O O Si Si O Si O Si O Si O Si O Si O O Si O Si O O O O Si O O O O O O O O O O Si O Si O Si O O O O O Si O Hf Hf O Hf O O O O O O Hf O Hf Hf O Hf O Hf O O O O O Hf Hf Hf O O Hf O Hf O O O O Hf Hf O O O Hf O O O Hf O O Hf O O O Hf O O O O O O Hf O Hf O O O Hf O O Hf O O Hf O O O O Li O O In In In O O In O Li Li Li", "tags": "1110100110100011111010010000001110010101011001001011010100111100100011102221121221221211112211121112121211212121221211222122212121112122121212211111111111111111", "positions_angstrom": [[5.08, 5.377, 9.693], [2.135, 9.48, 10.011], [4.605, 0.337, 9.802], [3.048, 6.274, 8.451], [9.487, 5.006, 11.81], [3.704, 4.766, 5.986], [3.866, 1.414, 7.496], [4.389, 0.587, 11.368], [8.828, 8.321, 12.077], [5.513, 8.206, 5.371], [9.658, 3.964, 14.848], [8.765, 9.824, 6.304], [5.03, 0.634, 8.313], [2.208, 0.648, 5.547], [3.856, 5.344, 10.841], [3.966, 9.705, 12.103], [5.554, 6.861, 9.002], [8.19, 0.224, 11.313], [9.036, 1.896, 9.64], [8.962, 6.721, 6.495], [6.214, 7.96, 12.968], [8.94, 5.704, 7.774], [10.147, 10.12, 5.459], [6.002, 6.921, 11.769], [7.987, 1.631, 8.29], [7.657, 6.452, 5.524], [0.04, 3.918, 8.932], [5.44, 9.821, 7.421], [5.764, 9.775, 5.814], [8.961, 4.293, 8.571], [3.297, 4.075, 11.647], [3.395, 7.524, 15.536], [0.998, 1.261, 9.138], [3.611, 1.467, 5.896], [2.461, 5.691, 5.383], [9.382, 5.556, 15.164], [8.666, 0.412, 7.493], [7.405, 1.358, 12.173], [1.766, 6.825, 7.629], [0.955, 10.108, 9.161], [6.324, 6.992, 7.568], [7.953, 4.508, 9.808], [2.261, 2.851, 12.036], [6.371, 1.542, 8.363], [6.106, 6.777, 5.963], [2.564, 5.73, 9.899], [8.414, 3.063, 7.641], [5.112, 5.533, 5.56], [4.406, 6.479, 11.859], [1.471, 6.856, 6.02], [6.304, 7.544, 10.267], [10.037, 9.583, 9.852], [4.819, 0.511, 5.219], [1.839, 2.891, 13.594], [8.879, 8.308, 6.9], [6.858, 5.54, 11.979], [3.632, 4.993, 7.606], [3.628, 3.132, 5.573], [3.146, 1.564, 11.656], [0.2, 10.087, 12.384], [9.452, 9.664, 11.383], [0.107, 6.618, 14.831], [1.202, 9.896, 5.966], [1.726, 8.403, 5.486], [8.006, 4.498, 11.432], [1.096, 9.805, 7.57], [4.09, 7.516, 8.649], [7.354, 10.024, 5.487], [7.659, 2.969, 11.928], [0.882, 2.888, 11.128], [0.108, 2.441, 9.733], [10.402, 6.494, 5.753], [3.926, 8.856, 22.13], [9.183, 8.851, 22.142], [5.073, 0.103, 22.564], [2.814, 8.788, 18.39], [1.963, 3.543, 18.928], [0.147, 1.851, 20.745], [1.435, 9.081, 16.863], [5.398, 5.355, 20.745], [5.069, 3.606, 22.559], [8.185, 6.208, 14.32], [3.922, 5.353, 22.129], [7.929, 1.852, 20.559], [5.525, 0.166, 17.121], [1.264, 0.103, 21.027], [6.693, 3.561, 18.875], [0.211, 7.386, 16.964], [2.977, 8.312, 14.187], [8.276, 5.426, 18.455], [0.15, 8.853, 20.746], [7.924, 5.355, 20.558], [5.402, 0.141, 15.168], [4.034, 8.637, 16.644], [6.405, 3.697, 15.127], [1.259, 7.102, 21.023], [5.769, 3.654, 17.007], [2.804, 1.74, 18.417], [6.866, 5.5, 17.022], [2.633, 0.108, 22.502], [0.221, 0.145, 17.094], [-0.174, 7.098, 22.557], [2.557, 5.352, 18.157], [5.068, 7.104, 22.56], [7.084, 1.747, 16.852], [3.98, -0.06, 18.46], [7.887, 0.104, 22.52], [5.47, 7.016, 17.402], [3.923, 1.853, 22.132], [1.451, 0.155, 18.873], [2.672, 5.35, 20.54], [4.49, 2.114, 17.358], [1.26, 3.601, 21.024], [2.678, 8.864, 20.542], [9.314, 7.254, 18.58], [5.404, 8.856, 20.75], [8.154, 1.976, 18.572], [9.464, 5.696, 16.763], [2.629, 3.604, 22.498], [9.181, 1.849, 22.141], [0.144, 5.35, 20.741], [6.821, 7.129, 18.966], [7.884, 7.104, 22.515], [6.514, 3.604, 21.041], [-0.174, 3.6, 22.559], [2.294, 6.745, 16.424], [2.676, 1.851, 20.541], [1.617, 4.361, 16.54], [2.63, 7.105, 22.492], [9.288, 0.291, 18.467], [8.103, 8.917, 18.399], [9.22, 3.587, 18.328], [9.178, 5.349, 22.14], [6.765, 0.136, 18.898], [7.883, 3.602, 22.515], [7.933, 8.861, 20.559], [0.984, 2.994, 15.41], [-0.17, 0.1, 22.562], [1.373, 7.06, 18.757], [6.518, 0.104, 21.044], [4.366, 4.981, 17.476], [5.403, 1.854, 20.751], [6.513, 7.104, 21.042], [3.967, 7.144, 18.715], [5.797, 1.104, 12.008], [1.234, 6.979, 11.828], [9.443, 8.974, 16.687], [0.774, 5.445, 10.66], [1.733, 1.564, 16.694], [8.002, 1.041, 13.641], [2.004, 8.841, 11.961], [8.043, 2.467, 15.067], [4.878, 9.227, 13.9], [9.964, 1.422, 15.596], [4.818, 6.718, 15.354], [9.988, 6.77, 12.774], [6.598, 8.802, 17.054], [9.844, 0.483, 13.834], [6.358, 5.553, 14.599], [7.828, 8.04, 13.754]]}, "run_times": ["melt and quench of 2 cells with the learned potential PET-MAD, 64 runs (160 atoms): 4,083 to 8,524 s each on 4 vCPUs (AMD EPYC).", "r²SCAN relaxation, 127 runs (160 atoms): 105 to 904 s each on 16 vCPUs (AMD EPYC, Intel Xeon).", "HSE06 single point, 4 runs (160 atoms): 442 to 1,433 s each on 16 vCPUs (AMD EPYC, Intel Xeon)."]}